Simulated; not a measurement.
{"material": "amorphous SiO₂/largely crystalline HfO₂ with an oxide layer of 75% Eu and 25% Pr", "family": "dipole layers between amorphous silica and largely crystalline hafnia", "design": {"dopant": "Eu", "codopant": "Pr", "share": 25}, "added_cations_1e14_per_cm2": {"Eu": 5.44, "Pr": 1.81}, "method": "Learned potentials made this structure. NEP89 quenched the two films, and PET-MAD relaxed them, and then, with every mass set to 25 u, melted the middle of the stack at 5000 K, held it at 3200 K for 4.5 ps, cooled it to 1400 K in 9 ps and then to 100 K, and relaxed it. r²SCAN in VASP at 420 eV (PAW, Γ point, dipole correction) then relaxed it for up to 12 steps, towards 0.12 eV/Å. Atoms tagged 0 stayed where the potentials put them, and those tagged 2 moved as one body. A threshold shift is the vacuum step of a blank, which is the same stack with a layer of HfO₂, less this stack's. The learned potential is poor for open 4f shells, so it melted Y in place of Eu, and only the DFT relaxation tells the two apart. There Eu is trivalent, with its 4f electrons held in the core, so their levels are left out of the gap. The learned potential is poor for open 4f shells, so it melted La in place of Pr, and only the DFT relaxation tells the two apart. There Pr is trivalent, with its 4f electrons held in the core, so their levels are left out of the gap. Our DFT code has no PAW file of Eu, Gd or Yb with 4f in the core, so VASP calculated these cells. The undoped ones are our DFT code's.", "check_against_measurements": "This method missed its check: for six elements, differences between mean shifts were 0.32 V off, where 0.25 was allowed and predicting no change gives 0.44. That supports a large change's direction, and not its size. The other quantities are unchecked. No measured shift was compared for Eu. No measured shift was compared for Pr.", "limits": "There is no silicon channel, gate metal or fixed charge, and the layer was put at the interface by hand. The potentials have no explicit long-range electrostatics. PET-MAD's energies favour large dipoles more than r²SCAN's do, so it probably exaggerates differences between layers. The slab's free faces can set its gap. The melt's height is fixed by an assumed volume for each oxide, which the added thickness mostly repeats.", "note": "This is one small glass. Its step scatters from glass to glass by 0.6 to 1.2 V, depending on the layer, so only the mean of many is a prediction. A state's shares are of its weight inside VASP's PAW spheres, and another division would give other shares.", "caution": "Some of these results are doubtful; see the notes after them.", "zero_of_the_shifts": "The blank only adds HfO₂ to HfO₂, which should shift nothing, yet its vacuum step lies 0.26 ± 0.05 V from that of the stack with no layer, for an unknown cause. So the zero of these shifts is unsure by about that much, and those from the blank were mostly more negative than the measured ones.", "threshold_shift_of_all_cells_V": {"mean": -0.383, "standard_error": 0.066, "cells": 128, "mean_from_the_stack_with_no_layer": -0.118}, "r2SCAN": {"vacuum_step_hafnia_less_silica_eV": -0.258, "slab_gap_eV": 4.026, "highest_filled_state_shares": {"O": 0.86, "Si": 0.01, "Hf": 0.02, "Eu": 0.11, "Pr": 0.0}, "lowest_empty_state_shares": {"O": 0.53, "Si": 0.37, "Hf": 0.0, "Eu": 0.09, "Pr": 0.01}, "threshold_shift_V": -0.718, "largest_force_left_eV_per_angstrom": 0.872, "dopants": {"Eu": {"effective_coordination_number": 4.97, "oxygen_bond_angstrom": 2.289, "share_of_its_oxygens_on_Si": 0.48, "share_of_its_oxygens_on_Hf": 0.52}, "Pr": {"effective_coordination_number": 5.09, "oxygen_bond_angstrom": 2.4, "share_of_its_oxygens_on_Si": 0.45, "share_of_its_oxygens_on_Hf": 0.55}}, "Si_O_Si_bridges": 42, "oxygens_on_one_Si": 12, "O_O_bonds": 0}, "structure_from_the_learned_potentials": {"cell_angstrom": [10.5, 10.5, 29.0], "elements": "O O O O O O Si O Si Si Si O O O O O Si Si Si O O O O O O Si Si Si O O O Si O O O O Si O O O O Si O O O O Si Si O O Si Si O O Si O O O O O Si Si Si Si O O O Si O O O Si O O Hf O O Hf O Hf O O O Hf O Hf O O O O Hf O Hf Hf Hf Hf O O O O O O Hf O O O Hf O Hf O O O O Hf O O Hf Hf O O O Hf O O Hf O Hf O O O Hf Hf O O O Hf Hf O O O O Hf O O Eu Eu Pr O O Eu O O Pr O Eu O O O O O Eu O O Eu", "tags": "10111001101101000101001001100010000101111001000010001111001111100101010121112212222122111221211121121122211112112222121221122112211122122111222111111111111111111111", "positions_angstrom": [[7.823, 2.569, 9.713], [5.072, 6.774, 6.302], [5.26, 6.426, 9.908], [8.474, 5.126, 12.199], [2.112, 8.401, 11.243], [7.881, 7.636, 5.965], [1.552, 8.604, 6.307], [8.059, 0.493, 15.66], [4.454, 5.073, 9.503], [4.148, 9.952, 6.14], [6.681, 10.311, 10.756], [3.359, 4.682, 10.599], [2.979, 3.093, 6.209], [2.458, 1.458, 14.601], [3.766, 5.393, 8.032], [9.77, 1.144, 8.396], [4.413, 2.364, 6.441], [9.56, 10.301, 15.759], [8.202, 1.289, 8.8], [5.536, 3.835, 9.551], [1.189, 4.68, 7.791], [5.832, 3.13, 6.133], [3.385, 0.226, 10.12], [2.469, 7.542, 7.172], [9.342, 5.638, 5.244], [1.257, 7.03, 11.167], [3.058, 0.041, 13.982], [9.357, 4.074, 5.69], [6.7, 7.83, 8.156], [0.802, 9.751, 7.171], [1.248, 6.558, 9.617], [0.252, 5.694, 8.652], [4.373, 0.968, 5.592], [9.897, 6.681, 7.652], [2.63, 5.498, 5.709], [7.754, 7.052, 10.512], [3.447, 0.871, 8.594], [10.04, 10.196, 14.171], [0.794, 10.157, 9.969], [6.541, 3.353, 11.941], [10.1, 7.171, 11.592], [7.42, 2.819, 6.412], [1.883, 1.278, 8.41], [1.55, 3.324, 11.989], [0.444, 3.66, 5.602], [4.423, 2.023, 8.029], [1.805, 4.212, 6.334], [0.62, 0.262, 8.41], [5.865, 8.936, 10.404], [3.784, 10.035, 7.732], [9.432, 7.019, 6.111], [6.34, 7.835, 6.579], [4.67, 0.308, 13.982], [9.635, 5.204, 9.765], [6.39, 7.557, 9.726], [1.873, 5.99, 12.228], [8.34, 2.939, 5.004], [7.462, 1.465, 7.346], [3.655, 4.294, 13.297], [5.818, 1.22, 10.633], [6.371, 2.76, 10.439], [8.966, 6.056, 10.977], [2.619, 4.498, 12.068], [3.541, 6.37, 6.757], [8.438, 3.956, 7.088], [7.768, 10.426, 9.527], [2.795, 9.296, 5.434], [7.96, 3.642, 12.765], [5.598, 9.187, 6.014], [7.442, 10.096, 12.138], [0.24, 7.899, 5.568], [2.154, 10.001, 10.92], [7.772, 3.104, 21.977], [3.693, 1.462, 20.307], [2.354, 6.708, 19.843], [1.205, 7.102, 17.91], [7.771, 10.105, 21.978], [3.933, 1.35, 22.475], [3.435, 3.059, 18.175], [1.268, 6.599, 23.57], [7.815, 1.352, 23.935], [10.3, 6.601, 22.176], [10.299, 3.101, 22.178], [7.687, 2.941, 19.819], [2.562, 4.85, 23.946], [1.268, 3.099, 23.57], [1.211, 8.391, 20.158], [6.644, 9.47, 17.921], [8.978, 1.388, 20.374], [7.815, 4.852, 23.933], [6.522, 3.099, 23.564], [3.731, 8.349, 20.289], [9.185, 4.85, 22.462], [2.225, 3.242, 19.844], [4.765, 4.867, 18.126], [7.561, 9.978, 19.8], [0.122, 1.35, 23.99], [1.12, 5.063, 19.703], [9.09, 10.157, 18.558], [5.376, 1.349, 23.996], [6.4, 6.323, 18.313], [6.453, 1.161, 19.761], [1.268, 10.099, 23.57], [0.121, 4.851, 23.992], [2.522, 6.603, 21.989], [5.987, 3.458, 18.858], [0.208, 5.245, 17.745], [8.5, 4.805, 20.249], [4.908, 1.546, 18.497], [10.298, 10.1, 22.179], [3.705, 6.652, 18.27], [1.214, 1.467, 20.087], [5.046, 10.1, 22.183], [6.522, 6.599, 23.564], [2.562, 1.353, 23.947], [5.375, 8.349, 23.995], [5.064, 8.325, 18.531], [9.185, 1.35, 22.463], [4.009, 10.152, 18.473], [2.52, 3.104, 21.987], [7.773, 6.604, 21.977], [7.769, 6.683, 19.867], [5.351, 1.488, 16.554], [2.563, 8.352, 23.944], [3.934, 8.35, 22.473], [6.433, 8.264, 20.121], [10.367, 8.556, 18.609], [5.375, 4.85, 23.995], [7.814, 8.351, 23.932], [4.725, 4.636, 16.215], [2.463, 10.175, 19.873], [10.27, 1.314, 18.646], [0.121, 8.349, 23.992], [5.046, 3.1, 22.183], [9.028, 2.499, 12.566], [6.522, 10.099, 23.565], [9.186, 8.35, 22.462], [4.869, 8.168, 16.468], [8.659, 2.612, 18.126], [7.503, 8.201, 14.736], [5.046, 6.599, 22.181], [3.933, 4.849, 22.474], [2.52, 10.106, 21.988], [3.669, 4.859, 20.244], [0.514, 1.88, 13.137], [8.728, 8.81, 13.132], [2.853, 7.183, 15.936], [9.696, 8.792, 16.453], [8.99, 8.34, 20.333], [1.781, 2.846, 16.176], [9.1, 5.076, 16.49], [10.378, 1.03, 16.529], [5.033, 2.95, 14.472], [2.193, 0.161, 12.435], [7.939, 6.969, 16.479], [9.154, 6.832, 18.361], [1.158, 10.165, 18.334], [7.377, 3.678, 14.3], [1.639, 5.048, 16.403], [2.666, 9.145, 14.684], [8.756, 2.851, 15.891], [0.123, 3.066, 14.888], [0.743, 3.15, 18.13], [6.056, 9.97, 15.684]]}, "structure_after_r2SCAN": {"cell_angstrom": [10.5, 10.5, 29.0], "elements": "O O O O O O Si O Si Si Si O O O O O Si Si Si O O O O O O Si Si Si O O O Si O O O O Si O O O O Si O O O O Si Si O O Si Si O O Si O O O O O Si Si Si Si O O O Si O O O Si O O Hf O O Hf O Hf O O O Hf O Hf O O O O Hf O Hf Hf Hf Hf O O O O O O Hf O O O Hf O Hf O O O O Hf O O Hf Hf O O O Hf O O Hf O Hf O O O Hf Hf O O O Hf Hf O O O O Hf O O Eu Eu Pr O O Eu O O Pr O Eu O O O O O Eu O O Eu", "tags": "10111001101101000101001001100010000101111001000010001111001111100101010121112212222122111221211121121122211112112222121221122112211122122111222111111111111111111111", "positions_angstrom": [[7.855, 2.59, 9.705], [5.072, 6.774, 6.302], [5.23, 6.498, 9.916], [8.36, 5.319, 12.075], [2.14, 8.408, 11.207], [7.881, 7.636, 5.965], [1.552, 8.604, 6.307], [7.791, 0.65, 15.213], [4.469, 5.123, 9.494], [4.148, 9.952, 6.14], [6.518, 10.442, 10.668], [3.474, 4.678, 10.659], [2.979, 3.093, 6.209], [2.322, 1.59, 14.435], [3.766, 5.393, 8.032], [9.77, 1.144, 8.396], [4.413, 2.364, 6.441], [9.291, 10.51, 15.38], [8.202, 1.289, 8.8], [5.606, 3.946, 9.378], [1.189, 4.68, 7.791], [5.832, 3.13, 6.133], [3.381, 0.205, 10.096], [2.469, 7.542, 7.172], [9.342, 5.638, 5.244], [1.233, 7.082, 11.089], [3.068, 0.316, 13.763], [9.357, 4.074, 5.69], [6.7, 7.83, 8.156], [0.802, 9.751, 7.171], [1.272, 6.579, 9.552], [0.252, 5.694, 8.652], [4.373, 0.968, 5.592], [9.897, 6.681, 7.652], [2.63, 5.498, 5.709], [7.729, 7.25, 10.48], [3.447, 0.871, 8.594], [9.88, 10.362, 13.828], [0.774, 10.122, 9.936], [6.432, 3.482, 11.806], [10.084, 7.274, 11.44], [7.42, 2.819, 6.412], [1.883, 1.278, 8.41], [1.379, 3.346, 11.576], [0.444, 3.66, 5.602], [4.423, 2.023, 8.029], [1.805, 4.212, 6.334], [0.62, 0.262, 8.41], [5.745, 9.038, 10.326], [3.784, 10.035, 7.732], [9.432, 7.019, 6.111], [6.34, 7.835, 6.579], [4.621, 0.805, 13.498], [9.591, 5.26, 9.729], [6.324, 7.655, 9.714], [1.76, 5.978, 12.115], [8.34, 2.939, 5.004], [7.462, 1.465, 7.346], [3.214, 4.246, 13.352], [5.708, 1.357, 10.404], [6.357, 2.855, 10.306], [8.927, 6.2, 10.87], [2.44, 4.471, 11.947], [3.541, 6.37, 6.757], [8.438, 3.956, 7.088], [7.702, 10.443, 9.508], [2.795, 9.296, 5.434], [7.757, 3.931, 12.702], [5.598, 9.187, 6.014], [7.199, 10.363, 12.082], [0.24, 7.899, 5.568], [2.136, 10.002, 10.876], [7.566, 3.462, 21.538], [3.512, 1.752, 19.88], [2.13, 7.102, 19.431], [1.034, 7.46, 17.571], [7.566, 10.463, 21.539], [3.728, 1.709, 22.036], [3.321, 3.361, 17.843], [1.062, 6.958, 23.131], [7.61, 1.711, 23.496], [10.094, 6.96, 21.737], [10.093, 3.459, 21.739], [7.519, 3.294, 19.397], [2.357, 5.208, 23.507], [1.063, 3.458, 23.131], [0.995, 8.756, 19.751], [6.137, 10.315, 17.712], [8.803, 1.72, 19.931], [7.61, 5.21, 23.494], [6.317, 3.457, 23.125], [3.53, 8.724, 19.908], [8.98, 5.209, 22.023], [2.051, 3.548, 19.403], [4.583, 5.158, 17.922], [7.381, 10.434, 19.416], [-0.084, 1.708, 23.551], [1.0, 5.392, 19.262], [8.827, 10.506, 18.096], [5.17, 1.707, 23.557], [6.26, 6.458, 18.075], [6.271, 1.61, 19.553], [1.063, 10.457, 23.131], [-0.084, 5.209, 23.553], [2.316, 6.962, 21.55], [5.872, 3.721, 18.342], [0.067, 5.595, 17.326], [8.371, 5.147, 19.854], [4.8, 1.736, 18.13], [10.092, 10.458, 21.74], [3.581, 7.05, 17.957], [1.007, 1.822, 19.624], [4.841, 10.458, 21.744], [6.316, 6.957, 23.124], [2.357, 1.711, 23.508], [5.169, 8.707, 23.556], [4.851, 8.795, 18.239], [8.98, 1.708, 22.024], [3.63, 10.451, 18.003], [2.315, 3.463, 21.548], [7.567, 6.962, 21.538], [7.633, 7.002, 19.467], [5.027, 1.899, 16.118], [2.358, 8.71, 23.505], [3.729, 8.708, 22.034], [6.311, 8.644, 19.606], [10.121, 8.889, 18.188], [5.17, 5.208, 23.556], [7.609, 8.71, 23.493], [4.301, 5.128, 15.964], [2.188, 10.532, 19.447], [10.086, 1.657, 18.16], [-0.085, 8.707, 23.553], [4.841, 3.458, 21.744], [8.793, 2.756, 12.828], [6.317, 10.457, 23.126], [8.98, 8.708, 22.023], [5.146, 8.276, 16.282], [8.512, 2.957, 17.718], [7.238, 8.347, 14.318], [4.841, 6.957, 21.742], [3.728, 5.208, 22.035], [2.315, 10.464, 21.549], [3.53, 5.186, 19.818], [0.416, 1.98, 13.016], [8.582, 8.927, 12.826], [2.974, 7.303, 15.66], [9.41, 9.022, 16.089], [8.806, 8.707, 19.901], [2.082, 3.462, 15.74], [8.994, 5.355, 16.083], [10.077, 1.264, 16.084], [5.002, 3.108, 14.169], [2.115, 0.224, 12.328], [7.556, 7.08, 16.078], [8.964, 7.111, 17.946], [0.868, 10.491, 17.922], [7.087, 4.199, 14.156], [1.448, 5.564, 15.957], [3.1, 9.385, 14.51], [8.776, 3.164, 15.464], [0.246, 3.436, 14.59], [0.636, 3.505, 17.613], [5.771, 10.234, 15.278]]}, "notes_on_the_results": {"known_limit": "Where our DFT code holds a lanthanide's 4f shell in the core, it uses pslibrary's PAW files with an added f projector. That projector was set by agreement with VASP, so a repeat in VASP isn't wholly independent. "}, "run_times": ["melt and quench of 2 cells with the learned potential PET-MAD, 64 runs (164 atoms): 2,054 to 5,279 s each on 4 vCPUs (AMD EPYC, Intel Xeon).", "r²SCAN relaxation in VASP, 128 runs (164 atoms): 1,186 to 5,922 s each on 16 vCPUs (AMD EPYC, Intel Xeon).", "HSE06 single point in VASP, 4 runs (164 atoms): 1,214 to 2,394 s each on 16 vCPUs (AMD EPYC)."]}